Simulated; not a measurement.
{"formula": "CaRh6SbAs3", "space_group": "P-6m2", "property": "Bader charges", "method": {"name": "r²SCAN, with Bader's analysis of the density", "program": "our DFT code", "known_error": "In our tests on over 100 crystals, our DFT code's and VASP's mean charges of an element differed by 0.01 e in the median, and by about 0.3 e at most, in perchlorates, where our DFT code's match a calculation with all the electrons."}, "notes": ["Sites are numbered by element in the order of the structure's list, and are given only where an element's atoms differ by 0.05 e or more.", "A Bader charge is not an oxidation state: in a salt it's usually smaller, and in an alloy it also counts how the atoms share the space.", "Our own script averages the atoms' charges, and gives any maximum of the density on a bond between two like atoms of a non-metal or metalloid to those atoms.", "Electrons between the atoms, as in an electride, count as an atom's unless the density has a maximum there.", "The values leave out spin–orbit coupling."], "structure": {"cell": {"a": 7.366, "c": 3.799}, "sites": [["Ca", "1a", 0, 0, 0], ["Rh", "3j", 0.5396, 0.4604, 0], ["Rh", "3k", 0.1931, 0.8069, 0.5], ["Sb", "1c", "1/3", "2/3", 0], ["As", "3k", 0.8113, 0.1887, 0.5]], "relaxed_in": "r²SCAN", "starting_structure": "a calculated one from the Open Quantum Materials Database"}, "values": {"mean_charges_e": {"Ca": 1.41, "Rh": -0.29, "Sb": 0.65, "As": -0.12}, "charges_of_unlike_sites_e": {"Rh1": -0.14, "Rh2": -0.43}, "mean_basin_volumes_Å3": {"Ca": 12.6, "Rh": 16.8, "Sb": 15.2, "As": 16.6}}, "ground_state": {"method": "r²SCAN", "program": "our DFT code", "energy_above_hull_meV_per_atom": 36, "magnetic_order": "none"}, "run_times": {"this_property": ["Our DFT code, r²SCAN single point with Bader charges (11 atoms, 637 k-points): 56 s on 4 vCPUs (AMD EPYC)."]}}